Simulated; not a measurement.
{"formula": "Cs2CuCl4", "space_group": "Pnma", "property": "the elastic constants, and the bulk, shear and Young's moduli", "method": {"name": "small strains, starting from the crystal as relaxed in PBEsol", "program": "our DFT code", "run_in": "PBEsol", "as_run": ["Our DFT code strained the relaxed crystal, in PBEsol."], "by_quantity": ["elastic constant C₁₁, elastic constant C₁₂, elastic constant C₁₃, elastic constant C₃₃, elastic constant C₄₄, elastic constant C₆₆: PBEsol; from a calculation that gave no moduli"], "in_general": "The cell is strained slightly along each independent direction, its atoms are relaxed, and the elastic constants are read from the stresses, in the ground state's own method and magnetic order. The moduli are Hill's means for a dense polycrystal at 0 K. They say how a perfect crystal gives at first, and nothing of when it yields or breaks. Our DFT code, VASP or ABINIT gives the forces and stresses, and our own scripts fit the constants to them. Outside our DFT code they also relax the atoms, and they correct VASP's stress for its cutoff."}, "notes": ["Our DFT code strained the relaxed crystal, in PBEsol."], "structure": {"cell": {"a": 9.739, "b": 7.528, "c": 12.121}, "sites": [["Cs", "4c", 0.0138, 0.25, 0.1717], ["Cs", "4c", 0.1337, 0.25, 0.603], ["Cu", "4c", 0.2303, 0.25, 0.9165], ["Cl", "4c", 0.0063, 0.25, 0.8753], ["Cl", "4c", 0.3506, 0.25, 0.0736], ["Cl", "8d", 0.2142, 0.0191, 0.359]], "relaxed_in": "PBEsol", "starting_structure": "a measured one from the Crystallography Open Database"}, "values": {"bulk_modulus_in_GPa": null, "shear_modulus_in_GPa": null, "Young's_modulus_in_GPa": null}, "notes_on_the_results": {"notes": ["Elastic constants in GPa (atoms relaxed under strains of about 1%, x along a and y in the plane of a and b, averaged over magnetic domains): C₁₁ = 19.8, C₁₂ = 6.7, C₁₃ = 11.4, C₂₂ = 22.8, C₂₃ = 8.5, C₃₃ = 22.2, C₄₄ = −0.1, C₅₅ = 5.3, C₆₆ = 2.4.", "No moduli are given, since the strain ε₄ costs too little to tell whether the crystal is mechanically stable."]}, "run_times": {"this_calculation": ["Our DFT code, PBEsol relaxation in a fixed cell for the elastic constants, 9 runs (56 atoms, 36 k-points, spin-polarised): from 94 s (4 steps) to 16 min (6 steps) on 16 vCPUs, summing to 47 min.", "Our DFT code, PBEsol single point for the elastic constants (56 atoms, 36 k-points, spin-polarised): 53 s on 16 vCPUs (Intel Xeon).", "Together these used 13 vCPU-hours."]}}